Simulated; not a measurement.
{"formula": "Pd5TlSb", "space_group": "P4/mmm", "property": "plasma frequency and Fermi velocity", "method": {"name": "r²SCAN", "program": "The DFT code and BoltzTraP2 26.3.1", "known_error": "In our tests on 28 metals, its plasma frequencies missed the measured ones by 13% in the median and were mostly too high, most of all in the magnets Fe and FeSn, at 1.7 and 2.6 times the measured."}, "notes": ["BoltzTraP2 interpolated the bands from 168 irreducible k-points. The sums over the Fermi surface are at 300 K, without spin–orbit coupling. The plasma frequency is Drude's, unscreened. All electrons are taken to have one mean free path λ, which isn't calculated. Correlations that make electrons heavier are left out."], "structure": {"cell": {"a": 4.097, "c": 7.354}, "sites": [["Pd", "1a", 0, 0, 0], ["Pd", "4i", 0, 0.5, 0.274], ["Tl", "1c", 0.5, 0.5, 0], ["Sb", "1b", 0, 0, 0.5]], "relaxed_in": "r²SCAN", "starting_structure": "a calculated one from the Open Quantum Materials Database"}, "values": {"plasma_frequency_eV": 3.15, "rms_fermi_velocity_1e5_m_per_s": 6.26, "resistivity_times_mean_free_path_1e-16_ohm_m2": 33.8, "lowest_plasma_frequency_eV": 3.01, "highest_plasma_frequency_eV": 3.39, "resistivity_times_mean_free_path_along_best_axis_1e-16_ohm_m2": 28.0, "resistivity_times_mean_free_path_along_worst_axis_1e-16_ohm_m2": 37.7}, "ground_state": {"method": "r²SCAN", "program": "dft", "energy_above_hull_meV_per_atom": 0, "magnetic_order": "none"}, "notes_on_the_results": {"notes": ["The plasma frequency is 3.01 eV in the ab plane and 3.39 along c, with a root mean square of 3.15. On their own k-mesh, these sums have 0.17 states per eV and atom at the Fermi level.", "The resistivity times λ is 37.7 × 10⁻¹⁶ Ω m² in the ab plane and 28.0 along c, with a harmonic mean of 33.8."]}, "run_times": {"this_property": ["r²SCAN single point with band energies, 2 runs (7 atoms, 384 k-points): 17 s (bands at 72 k-points) and 20 s (bands at 168 k-points) on 4 vCPUs (Intel Xeon).", "r²SCAN single point with band energies (7 atoms, 384 k-points, bands at 320 k-points): 10 s on 16 vCPUs (Intel Xeon).", "BoltzTraP2, band interpolation and Boltzmann transport, 2 runs (7 atoms, 6 bands): 7 s (72 irreducible k-points) and 8 s (168 irreducible k-points) on 4 vCPUs (AMD EPYC).", "Together these used 6.1 vCPU-minutes."]}}